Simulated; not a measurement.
{"formula": "BaSr2O3", "space_group": "Immm", "property": "point defect", "of": {"defect": "Ba vacancy"}, "method": {"name": "HSE06 supercell at one k-point, with the atoms held where r²SCAN left them after a search in PBEsol, and corrected for its size", "program": "VASP 6.6.1, with our DFT code for the band gap and the permittivities, and pydefect 0.10.1 for the correction", "known_error": "This sort of defect wasn't checked systematically, but donors' levels deeper than 0.1 eV were 0.3 eV from measured ones on average, and anion vacancies' 0.5 eV; it binds localised holes less deeply than our study in r²SCAN, by up to 2 eV in the widest gaps."}, "notes": ["Charges from +4 to −2 were calculated, in a supercell of 54 atoms whose images lie 11.2 Å apart. There, at one mean-value k-point, away from Γ, VASP relaxed 20 defect structures with PBEsol, and then, with r²SCAN, the best at each charge that the defect held. A relaxation stops, often at its first step in the second functional, once it is predicted to gain under 4 meV more in the first or 8 meV in the second, and that gain is counted. One that runs out of steps may have up to 50 meV left. The size correction (after Kumagai and Oba) uses a static permittivity of 24 to 33 by axis.", "At a charge of 0 or above, the vacancy's holes can bond the anions around it in many ways. So further starting structures brought those anions together, or moved one towards the empty site. The most promising new structures, if any, were also relaxed in r²SCAN, and count where it finds them clearly lower. A still lower one isn't ruled out.", "Only the nearest neighbours are listed, so longer bonds may be left out.", "The remaining notes are on the crystal's structure and ground state.", "The gap in r²SCAN is typically 20 to 30% too narrow, by our tests."], "caution": "Some of these results are doubtful; see the notes after them.", "structure": {"cell": {"a": 3.726, "b": 5.301, "c": 11.267}, "sites": [["Ba", "2a", 0, 0, 0], ["Sr", "4i", 0, 0, 0.3316], ["O", "2d", 0.5, 0, 0.5], ["O", "4j", 0.5, 0, 0.1783]], "relaxed_in": "r²SCAN", "starting_structure": "a calculated one from the Alexandria database"}, "values": {"host_band_gap_eV": 3.92, "stable_charges": [1, -1, -2], "transition_levels": [{"charges": "+1/-1", "above_valence_band_eV": 0.28, "below_conduction_band_eV": 3.64}, {"charges": "-1/-2", "above_valence_band_eV": 0.69, "below_conduction_band_eV": 3.24}]}, "ground_state": {"method": "r²SCAN", "program": "our DFT code", "energy_above_hull_meV_per_atom": 25, "magnetic_order": "none"}, "notes_on_the_results": {"notes": ["VASP then ran HSE06 on four of the defect's structures and on the perfect cell, with the atoms held. Those are the states that were stable in r²SCAN or might become so, and the hybrid hasn't tested any other charge. The valence-band top is the perfect cell's highest level, moved by r²SCAN's step from its k-point to the true top, and the gap of 3.9 eV is HSE06's by our DFT code.", "As the Fermi level rises through the gap, the defect's charge goes from +1 to −1, then −2. (+1/−1) lies 0.28 eV above the valence-band top and 3.64 eV below the conduction-band bottom. It takes more than one electron at once (negative U), and there the charge 0 lies 0.26 eV higher. (−1/−2) lies 0.69 eV above the valence-band top and 3.24 eV below the conduction-band bottom.", "Counting from the valence-band top, the study from r²SCAN's energies, in the same gap, has (+1/−1) unsettled at 0.10 eV; (−1/−2) at 0.96 eV. That study's energy at a charge of −1 isn't plain r²SCAN's, whose self-interaction tends to spread a carrier. The trapped hole's energy is taken from its orbital, as calculated in the same structure without that carrier. Not all of that study's levels are settled.", "At a charge of −2, its 6 nearest O (at first 2.65 to 2.74 Å away) move about 0.15 Å outwards. At a charge of −1, with one unpaired electron and 64% of the atoms' spin on one O, its 6 nearest O (at first 2.65 to 2.74 Å away) move about 0.15 Å outwards. At a charge of +1, with one unpaired electron and 81% of the atoms' spin on two O, one O atom nearby moves 2.6 Å, into the empty site, and then has 1 O at 1.41 Å.", "At a charge of +1, HSE06 leaves a force of 2.0 eV/Å, net of any in the perfect cell, on an atom, so that state might gain up to some tenths of an eV by relaxing. With self-interaction taken out, the study in r²SCAN traps a hole 0.96 eV from the valence-band top, at a charge of −1. Methods can differ by half an eV or more on such a carrier, even on one structure.", "HSE06 often makes so wide a gap too narrow, by a few tenths of an eV or, in the widest, by over 2 eV, so levels may lie further from one edge or both than is given, and one just inside the true gap may be missed.", "Another form of this crystal is 4 meV per atom lower, so this one may be unstable to a distortion that this supercell can't hold."]}, "run_times": {"this_property": ["Our DFT code, r²SCAN single point (6 atoms, 72 k-points): 7 s on 4 vCPUs (AMD EPYC).", "Our DFT code, HSE06 single point with band energies (6 atoms, 72 k-points, bands at 1 k-point): 9 s on 16 vCPUs (AMD EPYC).", "Our DFT code, r²SCAN single point with band energies (6 atoms, 243 k-points, bands at 4 k-points): 8 s on 4 vCPUs (AMD EPYC).", "Our DFT code, r²SCAN DFPT Γ-point phonons, permittivity and Born charges with their ground state (6 atoms, 135 k-points, further k-points of its own for the field's response): 19 s on 16 vCPUs (AMD EPYC).", "pydefect, finite-size charge corrections, 26 runs: 2 to 4 s each on 4 vCPUs (AMD EPYC), summing to 64 s.", "Its runs, timed or not, include those on the perfect crystal, and the semilocal search for the defect's structures."]}}